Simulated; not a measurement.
{"formula": "Sr2Ni2Zn3", "space_group": "C2/m", "property": "Bader charges", "method": {"name": "r²SCAN, with Bader's analysis of the density", "program": "our DFT code", "known_error": "In our tests on over 100 crystals, our DFT code's and VASP's mean charges of an element differed by 0.01 e in the median, and by about 0.3 e at most, in perchlorates, where our DFT code's match a calculation with all the electrons."}, "notes": ["Sites are numbered by element in the order of the structure's list, and are given only where an element's atoms differ by 0.05 e or more.", "A Bader charge is not an oxidation state: in a salt it's usually smaller, and in an alloy it also counts how the atoms share the space.", "Our own script averages the atoms' charges, and gives any maximum of the density on a bond between two like atoms of a non-metal or metalloid to those atoms.", "Electrons between the atoms, as in an electride, count as an atom's unless the density has a maximum there."], "structure": {"cell": {"a": 10.873, "b": 4.03, "c": 7.344, "beta": 119.86}, "sites": [["Sr", "4i", 0.3662, 0, 0.2369], ["Ni", "4i", 0.3789, 0, 0.8045], ["Zn", "2a", 0, 0, 0], ["Zn", "4i", 0.1637, 0, 0.4266]], "relaxed_in": "r²SCAN", "starting_structure": "a calculated one from the Alexandria database"}, "values": {"mean_charges_e": {"Sr": 1.25, "Ni": -0.74, "Zn": -0.34}, "charges_of_unlike_sites_e": {"Zn1": -0.29, "Zn2": -0.37}, "mean_basin_volumes_Å3": {"Sr": 20.4, "Ni": 19.3, "Zn": 20.1}}, "ground_state": {"method": "r²SCAN", "program": "our DFT code", "energy_above_hull_meV_per_atom": 30, "magnetic_order": "none"}, "run_times": {"this_property": ["Our DFT code, r²SCAN single point with Bader charges (7 atoms, 672 k-points): 16 s on 16 vCPUs (AMD EPYC)."]}}